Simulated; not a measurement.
{"material": "amorphous SiO₂/largely crystalline HfO₂ with an oxide layer of 50% Be and 50% Mg, at 10.9×10¹⁴ cations/cm²", "family": "thinner and thicker dipole layers between amorphous silica and largely crystalline hafnia", "design": {"dopant": "Be", "codopant": "Mg", "share": 50, "cations": 12}, "added_cations_1e14_per_cm2": {"Be": 5.44, "Mg": 5.44}, "method": "Learned potentials made this structure. NEP89 quenched the two films, and PET-MAD relaxed them, and then, with every mass set to 25 u, melted the middle of the stack at 5000 K, held it at 3200 K for 4.5 ps, cooled it to 1400 K in 9 ps and then to 100 K, and relaxed it. r²SCAN at 500 eV (PAW, Γ point, dipole correction) then relaxed it for up to 12 steps, towards 0.12 eV/Å. Atoms tagged 0 stayed where the potentials put them, and those tagged 2 moved as one body. The undoped stacks' and crystalline oxides' values were calculated beforehand in the DFT code, with the same PAW files. A threshold shift is the vacuum step of a blank, which is the same stack with a layer of HfO₂, less this stack's. The blank's layer has as many cations as this one. What HSE06 adds to the blank is taken from a blank with eight. No cell was tested for whether bonds still join the silica to the hafnia.", "check_against_measurements": "At this dose the method failed its check. With La, Al and Y, mean shifts from the blank were 0.37 V off, where predicting no shift gives 0.29, though the three came out in the measured order. From the stack with no layer, which wasn't the check's zero, they were 0.20 V off. The measured values were interpolated or scaled from other doses, and the other elements and quantities are unchecked at this one. No measured shift was compared for Be. Measured with Mg alone, in other stacks: −0.2 V (Ritzenthaler et al., ICICDT 2015) and −0.5 V (Sato et al., VLSI Symposium 2008), both at unknown doses.", "limits": "There is no silicon channel, gate metal or fixed charge, and the layer was put at the interface by hand. The potentials have no explicit long-range electrostatics. PET-MAD's energies favour large dipoles more than r²SCAN's do, so it probably exaggerates differences between layers. The slab's free faces can set its gap. The melt's height is fixed by an assumed volume for each oxide, which the added thickness mostly repeats.", "note": "This is one small glass. Its step scatters from glass to glass by 0.6 to 1.2 V, depending on the layer, so only the mean of many is a prediction. A state's shares are as the DFT code divides it among the atoms, and another division would give other shares.", "zero_of_the_shifts": "The blank only adds HfO₂ to HfO₂, which should shift nothing, yet its vacuum step lies 0.41 ± 0.05 V from that of the stack with no layer, for an unknown cause. So the zero of these shifts is unsure by about that much, and those from the blank were mostly more negative than the measured ones. This layer's mean shift is negative from the blank and positive from the stack with no layer, so the calculation doesn't show which way it moves a threshold.", "threshold_shift_of_all_cells_V": {"mean": -0.399, "standard_error": 0.084, "cells": 128, "mean_from_the_stack_with_no_layer": 0.011}, "r2SCAN": {"vacuum_step_hafnia_less_silica_eV": -1.771, "slab_gap_eV": 4.005, "highest_filled_state_shares": {"O": 0.95, "Si": 0.01, "Hf": 0.02, "Be": 0.02, "Mg": 0.01}, "lowest_empty_state_shares": {"O": 0.41, "Si": 0.0, "Hf": 0.59, "Be": 0.0, "Mg": 0.0}, "threshold_shift_V": 1.677, "largest_force_left_eV_per_angstrom": 0.059, "dopants": {"Be": {"effective_coordination_number": 3.06, "oxygen_bond_angstrom": 1.555, "share_of_its_oxygens_on_Si": 0.47, "share_of_its_oxygens_on_Hf": 0.53}, "Mg": {"effective_coordination_number": 4.53, "oxygen_bond_angstrom": 2.036, "share_of_its_oxygens_on_Si": 0.5, "share_of_its_oxygens_on_Hf": 0.58}}, "Si_O_Si_bridges": 39, "oxygens_on_one_Si": 18, "O_O_bonds": 0}, "HSE06_on_that_structure": {"vacuum_step_hafnia_less_silica_eV": -1.913, "slab_gap_eV": 5.036}, "structure_from_the_learned_potentials": {"cell_angstrom": [10.5, 10.5, 28.0], "elements": "O O O O Si O O Si O O O Si O O Si O O Si O O O O O O O O O O Si O Si O Si O O Si O Si O O O O Si O Si O O Si O O Si Si Si O O Si O O O O O Si Si O Si Si O Si Si Si O O O O O O O O O O O Hf Hf O Hf Hf O O O O O O O O O O O O O Hf O Hf O Hf O O O Hf O O O O Hf O O O O O Hf O Hf O Hf Hf Hf Hf Hf Hf Hf Hf O O O Hf Hf O O Hf O O O Hf O Hf Be O O O Mg Mg Be Be O O O O Mg O Be Be O Mg Be Mg O O Mg O", "tags": "101111010100111100110011010010011000100010010101010101110000000101001001112111112221212111222121222222121211122211112212112111112122122222221112111111111111111111111111", "positions_angstrom": [[1.077, 1.831, 9.798], [8.316, 8.392, 5.262], [3.923, 3.851, 11.366], [1.658, 9.117, 13.348], [0.115, 2.892, 10.574], [8.803, 4.712, 12.328], [6.318, 6.711, 5.083], [6.232, 10.484, 12.24], [1.421, 1.264, 5.337], [6.077, 0.242, 10.6], [6.534, 1.057, 5.762], [5.37, 5.598, 5.775], [3.928, 9.51, 9.939], [4.448, 5.414, 9.499], [8.438, 8.594, 11.389], [9.673, 2.223, 11.653], [9.181, 1.003, 5.403], [1.27, 0.757, 8.634], [7.693, 9.708, 12.291], [5.094, 6.621, 14.609], [0.269, 9.429, 5.538], [5.67, 9.144, 5.57], [7.578, 7.198, 11.882], [3.033, 7.477, 8.654], [2.613, 5.385, 7.378], [6.462, 4.976, 11.122], [7.86, 4.992, 7.939], [8.038, 2.604, 7.12], [4.833, 5.179, 11.043], [3.978, 0.631, 5.538], [2.709, 4.539, 5.994], [8.856, 5.985, 10.027], [2.581, 8.679, 9.638], [3.137, 3.019, 6.291], [5.168, 0.045, 7.835], [8.206, 8.943, 8.162], [1.406, 9.727, 9.197], [0.126, 0.5, 5.921], [1.202, 4.577, 5.402], [2.591, 0.856, 7.707], [1.084, 4.009, 11.296], [9.595, 8.329, 7.584], [6.825, 8.054, 5.845], [1.997, 8.036, 10.999], [2.78, 1.459, 6.206], [4.097, 1.635, 9.931], [8.992, 4.563, 5.6], [7.935, 5.648, 11.342], [10.44, 6.802, 5.609], [7.264, 6.183, 16.257], [10.389, 5.257, 6.082], [1.02, 8.026, 12.287], [3.793, 6.082, 8.219], [9.975, 8.39, 11.846], [9.614, 3.575, 9.502], [5.879, 5.598, 15.592], [3.939, 5.173, 5.106], [8.042, 10.459, 7.597], [7.034, 8.044, 7.474], [0.086, 0.824, 7.533], [4.993, 6.322, 7.176], [9.786, 8.22, 5.968], [7.77, 4.099, 6.59], [8.244, 8.85, 9.792], [9.235, 4.966, 8.809], [4.839, 0.283, 9.486], [6.305, 4.276, 5.931], [5.329, 0.082, 6.212], [2.505, 2.656, 13.898], [7.97, 1.132, 6.485], [10.423, 5.112, 7.717], [3.001, 10.478, 15.15], [5.498, 2.131, 16.783], [10.052, 3.476, 19.332], [5.765, 7.023, 22.862], [10.205, 8.506, 17.112], [7.071, 3.686, 18.802], [9.774, 5.416, 17.24], [10.487, 10.497, 15.562], [4.773, 5.388, 16.948], [8.528, 1.772, 21.1], [1.808, 8.769, 22.489], [4.394, 0.02, 21.39], [10.307, 4.165, 14.917], [9.642, 3.522, 21.389], [5.847, 5.199, 18.843], [5.806, 5.266, 20.906], [1.157, 6.585, 12.988], [7.703, 1.097, 18.396], [8.359, 3.334, 16.222], [8.207, 7.018, 22.915], [2.955, 0.019, 22.913], [3.279, 5.27, 21.101], [3.27, 2.621, 15.328], [0.514, 7.022, 22.861], [4.555, 3.538, 19.189], [5.765, 3.519, 22.864], [0.558, 8.768, 20.904], [2.956, 3.519, 22.917], [1.807, 5.269, 22.489], [8.207, 0.019, 22.913], [7.06, 8.768, 22.49], [1.974, 0.037, 19.366], [1.808, 1.767, 22.489], [2.42, 9.133, 17.432], [0.556, 5.27, 20.903], [9.969, 10.334, 19.135], [0.868, 8.785, 18.849], [4.577, 7.022, 19.231], [3.278, 1.771, 21.1], [8.53, 8.769, 21.1], [8.527, 5.27, 21.099], [8.605, 7.104, 17.589], [7.652, 8.956, 17.648], [1.885, 6.817, 18.514], [4.966, 8.443, 17.079], [8.206, 3.521, 22.916], [5.806, 1.761, 20.907], [3.441, 7.244, 17.223], [0.555, 1.761, 20.905], [1.102, 1.864, 18.782], [1.045, 2.029, 14.029], [7.058, 1.768, 22.491], [5.94, 8.631, 18.73], [9.846, 2.093, 15.117], [0.614, 5.218, 18.768], [9.037, 10.422, 17.222], [6.746, 2.272, 15.027], [4.393, 3.521, 21.393], [5.946, 1.862, 18.692], [2.956, 7.019, 22.914], [5.806, 8.767, 20.906], [4.764, 10.478, 19.074], [9.644, 0.02, 21.388], [7.059, 5.269, 22.491], [3.278, 8.77, 21.1], [0.515, 3.521, 22.859], [4.394, 7.021, 21.39], [5.766, 0.021, 22.862], [0.515, 0.02, 22.861], [2.879, 1.373, 17.536], [1.502, 9.224, 15.462], [9.884, 7.058, 19.278], [9.644, 7.02, 21.388], [3.167, 0.004, 18.34], [5.08, 9.396, 12.717], [4.343, 6.313, 12.07], [3.232, 1.773, 12.663], [8.667, 2.874, 18.088], [3.08, 6.222, 13.848], [3.149, 1.222, 16.012], [9.321, 4.523, 16.003], [10.267, 1.789, 17.298], [7.119, 6.819, 18.922], [8.067, 0.848, 15.722], [2.434, 7.276, 15.497], [5.637, 7.53, 12.934], [1.894, 3.749, 18.24], [2.472, 4.158, 11.87], [3.855, 2.275, 11.266], [6.095, 1.209, 13.303], [0.275, 4.851, 13.162], [8.775, 3.093, 12.483], [3.664, 3.315, 17.266], [8.375, 2.494, 13.79], [6.055, 4.172, 14.876], [3.366, 10.308, 13.212], [2.451, 4.26, 13.438]]}, "structure_after_r2SCAN": {"cell_angstrom": [10.5, 10.5, 28.0], "elements": "O O O O Si O O Si O O O Si O O Si O O Si O O O O O O O O O O Si O Si O Si O O Si O Si O O O O Si O Si O O Si O O Si Si Si O O Si O O O O O Si Si O Si Si O Si Si Si O O O O O O O O O O O Hf Hf O Hf Hf O O O O O O O O O O O O O Hf O Hf O Hf O O O Hf O O O O Hf O O O O O Hf O Hf O Hf Hf Hf Hf Hf Hf Hf Hf O O O Hf Hf O O Hf O O O Hf O Hf Be O O O Mg Mg Be Be O O O O Mg O Be Be O Mg Be Mg O O Mg O", "tags": "101111010100111100110011010010011000100010010101010101110000000101001001112111112221212111222121222222121211122211112212112111112122122222221112111111111111111111111111", "positions_angstrom": [[1.146, 1.863, 9.757], [8.316, 8.392, 5.262], [3.968, 3.774, 11.325], [1.754, 8.924, 13.158], [0.164, 2.918, 10.491], [8.775, 4.615, 12.299], [6.318, 6.711, 5.083], [6.248, 10.307, 12.137], [1.421, 1.264, 5.337], [6.112, 0.071, 10.513], [6.534, 1.057, 5.762], [5.37, 5.598, 5.775], [3.835, 9.561, 9.967], [4.423, 5.371, 9.473], [8.461, 8.496, 11.361], [9.815, 2.233, 11.627], [9.181, 1.003, 5.403], [1.27, 0.757, 8.634], [7.744, 9.627, 12.256], [5.146, 6.354, 14.499], [0.269, 9.429, 5.538], [5.67, 9.144, 5.57], [7.586, 7.116, 11.882], [3.104, 7.53, 8.564], [2.613, 5.385, 7.378], [6.472, 4.92, 11.047], [7.86, 4.992, 7.939], [8.038, 2.604, 7.12], [4.845, 5.106, 10.99], [3.978, 0.631, 5.538], [2.709, 4.539, 5.994], [8.885, 5.963, 10.042], [2.553, 8.661, 9.573], [3.137, 3.019, 6.291], [5.168, 0.045, 7.835], [8.206, 8.943, 8.162], [1.371, 9.722, 9.188], [0.126, 0.5, 5.921], [1.202, 4.577, 5.402], [2.591, 0.856, 7.707], [1.13, 4.069, 11.137], [9.595, 8.329, 7.584], [6.825, 8.054, 5.845], [1.937, 7.84, 10.812], [2.78, 1.459, 6.206], [4.245, 1.654, 9.858], [8.992, 4.563, 5.6], [7.938, 5.578, 11.322], [10.44, 6.802, 5.609], [7.348, 5.814, 16.047], [10.389, 5.257, 6.082], [1.039, 7.85, 12.147], [3.793, 6.082, 8.219], [9.991, 8.264, 11.798], [9.586, 3.546, 9.463], [5.944, 5.274, 15.395], [3.939, 5.173, 5.106], [8.042, 10.459, 7.597], [7.034, 8.044, 7.474], [0.086, 0.824, 7.533], [4.993, 6.322, 7.176], [9.786, 8.22, 5.968], [7.77, 4.099, 6.59], [8.251, 8.787, 9.78], [9.235, 4.966, 8.809], [4.853, 0.241, 9.454], [6.305, 4.276, 5.931], [5.329, 0.082, 6.212], [2.53, 2.445, 13.756], [7.97, 1.132, 6.485], [10.423, 5.112, 7.717], [3.1, 10.218, 14.959], [5.505, 1.783, 16.566], [10.133, 3.123, 19.067], [5.862, 6.664, 22.594], [10.326, 8.161, 16.852], [7.16, 3.32, 18.561], [9.873, 5.065, 16.98], [10.538, 10.15, 15.301], [4.849, 5.034, 16.736], [8.625, 1.413, 20.832], [1.905, 8.41, 22.22], [4.491, -0.339, 21.121], [10.312, 3.826, 14.668], [9.739, 3.163, 21.121], [5.97, 4.852, 18.587], [5.903, 4.907, 20.638], [1.159, 6.424, 12.869], [7.753, 0.721, 18.133], [8.394, 2.998, 16.015], [8.304, 6.659, 22.646], [3.052, -0.34, 22.645], [3.376, 4.911, 20.833], [3.316, 2.385, 15.167], [0.612, 6.662, 22.592], [4.652, 3.197, 18.942], [5.862, 3.16, 22.596], [0.655, 8.409, 20.635], [3.053, 3.16, 22.648], [1.904, 4.91, 22.22], [8.304, -0.34, 22.644], [7.157, 8.409, 22.222], [2.052, -0.317, 19.141], [1.905, 1.408, 22.22], [2.553, 8.81, 17.22], [0.653, 4.911, 20.634], [10.055, 9.989, 18.862], [0.972, 8.438, 18.594], [4.686, 6.684, 18.962], [3.376, 1.412, 20.832], [8.627, 8.41, 20.831], [8.624, 4.911, 20.83], [8.72, 6.755, 17.341], [7.757, 8.584, 17.366], [1.98, 6.47, 18.257], [5.082, 8.119, 16.83], [8.304, 3.162, 22.648], [5.903, 1.402, 20.638], [3.556, 6.919, 16.992], [0.652, 1.402, 20.636], [1.17, 1.498, 18.518], [1.125, 1.709, 13.872], [7.156, 1.409, 22.222], [6.055, 8.288, 18.467], [9.868, 1.751, 14.853], [0.705, 4.865, 18.508], [9.113, 10.065, 16.941], [6.772, 1.98, 14.857], [4.49, 3.162, 21.124], [6.011, 1.504, 18.455], [3.053, 6.66, 22.646], [5.904, 8.408, 20.638], [4.835, 10.123, 18.826], [9.741, -0.339, 21.119], [7.156, 4.91, 22.222], [3.376, 8.41, 20.831], [0.612, 3.162, 22.59], [4.491, 6.662, 21.121], [5.863, -0.338, 22.594], [0.612, -0.339, 22.592], [2.939, 1.041, 17.328], [1.61, 8.948, 15.257], [9.979, 6.708, 19.016], [9.741, 6.661, 21.119], [3.243, -0.34, 18.109], [5.125, 9.198, 12.592], [4.334, 6.228, 12.012], [3.281, 1.628, 12.506], [8.742, 2.489, 17.852], [3.109, 6.013, 13.688], [3.265, 0.959, 15.812], [9.359, 4.172, 15.78], [10.329, 1.44, 17.03], [7.237, 6.471, 18.681], [8.114, 0.513, 15.479], [2.497, 7.006, 15.297], [5.672, 7.374, 12.904], [1.972, 3.405, 18.006], [2.497, 4.06, 11.77], [3.956, 2.21, 11.205], [6.019, 1.027, 13.17], [0.293, 4.696, 13.023], [8.793, 3.002, 12.408], [3.737, 3.019, 17.071], [8.347, 2.207, 13.578], [6.089, 3.876, 14.637], [3.411, 10.147, 13.008], [2.424, 4.057, 13.334]]}, "run_times": ["melt and quench of 2 cells with the learned potential PET-MAD, 64 runs (168 atoms): 2,767 to 6,503 s each on 4 vCPUs (AMD EPYC, Intel Xeon).", "r²SCAN relaxation, 128 runs (168 atoms): 121 to 727 s each on 16 vCPUs (AMD EPYC, Intel Xeon).", "HSE06 single point, 4 runs (168 atoms): 395 to 955 s each on 16 vCPUs (AMD EPYC, Intel Xeon)."]}